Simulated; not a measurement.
{"formula": "CrCo2Zn2", "space_group": "I4/mmm", "property": "altermagnetism and spin splitting", "method": {"name": "r²SCAN", "program": "dft", "known_error": "Its classing of a given order agreed with a second analysis for all 137 antiferromagnets in our tests, so it is as sure as the calculated order and structure."}, "notes": ["These values belong to the calculated collinear order, which may well not be the real one, and another order would have others.", "The remaining notes are on the crystal's structure and ground state.", "r²SCAN puts the magnetic metals Cr, Fe and Co too low in energy beside many of their compounds, so one that has been made can seem unstable, most of all where that element is among its competing phases.", "r²SCAN can give a metal moments that are too large, or that the real one lacks, and can choose the wrong order."], "values": {"is_altermagnet": false, "largest_spin_moment_within_a_sphere_μB": 1.37}, "structure": {"cell": {"a": 2.872, "c": 14.521}, "sites": [["Cr", "2a", 0, 0, 0], ["Co", "4e", 0, 0, 0.4075], ["Zn", "4e", 0, 0, 0.1916]], "relaxed_in": "r²SCAN", "starting_structure": "a calculated one from the Alexandria database"}, "ground_state": {"method": "r²SCAN", "program": "dft", "energy_above_hull_meV_per_atom": 133, "magnetic_order": "antiferromagnetic"}, "notes_on_the_results": {"notes": ["In the calculated order, spins are parallel out to 4.87 Å, and opposed in all of the Co–Co pairs at 5.00 Å and in none at 5.74 Å. The real crystal's pattern can be another.", "It isn't an altermagnet, since a translation takes one spin's atoms to the other's, which makes the two spins' bands the same at every k-point. None of the orders that were searched is one."]}}